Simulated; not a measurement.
{"formula": "Nb4FeSi3", "space_group": "I4/mcm", "property": "relaxed structure and formation energy", "method": {"name": "r²SCAN", "program": "dft", "known_error": "On magnetic metals in our tests, it missed measured formation enthalpies by 0.08 eV per atom and volumes by 2% on average. Its competing phases and elements may have used any of our builds. Put on one zero, their energies agreed within 0.13 meV per atom in nine of ten, but about one magnetic run in fifty ended in another state."}, "notes": ["A learned potential took the relaxation's first steps, and DFT finished it. No distortion of lower symmetry was looked for, except any that an order of spins or orbitals brings, so the crystal may be unstable against one.", "The hull is built from a list of measured and predicted phases of these elements, in the same method. Most of those were relaxed by a learned potential and then loosely by DFT, which in a few left the potential's cell as it was.", "In our tests the cohesive energies of 22 transition metals missed by 0.4 eV per atom on average, and a compound carries its elements' errors in proportion.", "The states at the Fermi level are averaged over about 0.1 eV.", "A label such as Si1 counts that element's sites, in the structure's order.", "The formation energy is relative to bcc Nb, ferromagnetic bcc Fe and diamond Si.", "Our list of phases has no other structure of this formula, so none was compared.", "r²SCAN puts the magnetic metals Cr, Fe and Co too low in energy beside many of their compounds, so one that has been made can seem unstable, most of all where that element is among its competing phases. In our tests, the formation energies of CoSb, Co₂P, Zr₂Co, HfCo₂, FeGe, FeSi and Cr₃Si lay about 0.1 to 0.2 eV per atom above measured ones, but those of Pt's alloys with Cr or Fe (CrPt₃, FePt, FePt₃ and Fe₃Pt) lay about as far below.", "r²SCAN can give a metal moments that are too large, or that the real one lacks, and can choose the wrong order."], "values": {"formation_energy_eV_per_atom": -0.635, "energy_above_hull_meV_per_atom": 29, "cohesive_energy_eV_per_atom": 6.18, "band_gap_eV": 0.0, "states_at_fermi_level_per_eV_per_atom": 0.36, "unenhanced_sommerfeld_coefficient_mJ_per_K2_per_mol_of_atoms": 0.85, "density_g_per_cm3": 7.04, "volume_Å3_per_atom": 15.1, "magnetic_order": "ferromagnetic", "kind_of_order_is_decided_in_this_method": true, "net_moment_μB_per_formula_unit": 2.47, "dimensions_of_bonding": 3, "is_polar": false, "nearest_neighbours_Å": {"Fe–Fe": 2.45, "Si–Si": 2.45, "Fe–Si": 2.46, "Nb–Si": 2.61}, "neighbours": {"Nb": "6 Si at 2.61 to 2.86 Å, 7 Nb at 2.80 to 3.27 Å and 2 Fe at 3.17 Å", "Fe": "2 Fe at 2.45 Å, 4 Si at 2.46 Å and 8 Nb at 3.17 Å", "Si1": "2 Si at 2.45 Å and 8 Nb at 2.61 Å", "Si2": "2 Fe at 2.46 Å and 8 Nb (2 at 2.67, 2 at 2.71 and 4 at 2.86 Å)"}, "lowest_mixture_of_other_formulas": [{"formula": "Nb5Si3", "space_group": "I4/mcm", "share_of_atoms": 0.6, "formation_energy_eV_per_atom": -0.738, "structure_is_from": "the Materials Project"}, {"formula": "NbFeSi", "space_group": "Pnma", "share_of_atoms": 0.275, "formation_energy_eV_per_atom": -0.565, "structure_is_from": "the Materials Project"}, {"formula": "Nb4Fe4Si7", "space_group": "I4/mmm", "share_of_atoms": 0.125, "formation_energy_eV_per_atom": -0.528, "structure_is_from": "the Materials Project"}], "energy_above_that_mixture_meV_per_atom": 29}, "structure": {"cell": {"a": 9.922, "c": 4.906}, "sites": [["Nb", "16k", 0.083, 0.2174, 0], ["Fe", "4b", 0, 0.5, 0.25], ["Si", "4a", 0, 0, 0.25], ["Si", "8h", 0.1518, 0.6518, 0]], "relaxed_in": "r²SCAN", "before_relaxation": {"source": "a calculated one from the Alexandria database", "space_group": "I4/mcm", "cell": {"a": 9.94, "c": 4.938}, "sites": [["Nb", "16k", 0.0831, 0.2179, 0], ["Fe", "4b", 0, 0.5, 0.25], ["Si", "4a", 0, 0, 0.25], ["Si", "8h", 0.1507, 0.6507, 0]]}}, "run_times": {"relaxation_and_ground_state": ["The learned potential PET-OMat, first guess at the structure, which DFT may not use (16 atoms): 11 s on 4 vCPUs (AMD EPYC).", "r²SCAN single point, 5 runs (16 atoms): from 10 s (45 k-points, spin-polarised) to 35 s (180 k-points, spin-polarised, light settings) on 4 vCPUs (AMD EPYC), summing to 1.8 min.", "r²SCAN single point, 10 runs (spin-polarised): from 12 s (16 atoms, 384 k-points) to 91 s (64 atoms, 96 k-points) on 16 vCPUs (AMD EPYC), summing to 5.4 min.", "r²SCAN relaxation, 4 runs (spin-polarised): from 15 s (16 atoms, 160 k-points, 5 steps) to 75 s (32 atoms, 100 k-points, 5 steps) on 16 vCPUs (AMD EPYC), summing to 2.6 min.", "r²SCAN single point with band energies (16 atoms, 384 k-points, bands at 129 k-points, spin-polarised): 31 s on 16 vCPUs (AMD EPYC).", "Together these used 2.4 vCPU-hours."]}}